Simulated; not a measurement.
{"formula": "BaSrCu2As2", "space_group": "P-3m1", "property": "electric field gradients and quadrupole couplings", "method": {"name": "r²SCAN", "program": "dft", "known_error": "In our tests on 74 crystals, 83 quadrupole couplings of various elements lay typically 10% from the measured ones, and within 25% four times in five, though small ones can be far off."}, "notes": ["The gradients are for atoms at rest. Vzz is the tensor's principal value of largest size. A coupling is the size of eQVzz/h, for the isotope's tabulated quadrupole moment Q (Stone, IAEA, INDC(NDS)-0833, 2021)."], "caution": "Some of these results are doubtful; see the notes after them.", "values": {"sites": {"Ba": {"Vzz_1e21_V_per_m2": -7.82, "asymmetry": 0.0, "isotope": "137Ba", "quadrupole_coupling_size_MHz": 44.6, "highest_NQR_line_MHz": 22.3}, "Sr": {"Vzz_1e21_V_per_m2": -1.66, "asymmetry": 0.0, "isotope": "87Sr", "quadrupole_coupling_size_MHz": 12.2, "highest_NQR_line_MHz": 2.04}, "Cu": {"Vzz_1e21_V_per_m2": 10.9, "asymmetry": 0.0, "Vzz_axis": "along c", "isotope": "63Cu", "quadrupole_coupling_size_MHz": 57.9, "highest_NQR_line_MHz": 28.9}, "As": {"Vzz_1e21_V_per_m2": -5.8, "asymmetry": 0.0, "isotope": "75As", "quadrupole_coupling_size_MHz": 43.6, "highest_NQR_line_MHz": 21.8}}}, "structure": {"cell": {"a": 4.289, "c": 8.913}, "sites": [["Ba", "1a", 0, 0, 0], ["Sr", "1b", 0, 0, 0.5], ["Cu", "2d", "1/3", "2/3", 0.2628], ["As", "2d", "1/3", "2/3", 0.7385]], "relaxed_in": "r²SCAN", "starting_structure": "a calculated one from the Open Quantum Materials Database"}, "ground_state": {"method": "r²SCAN", "program": "dft", "energy_above_hull_meV_per_atom": 1, "magnetic_order": "none"}, "notes_on_the_results": {"notes": ["By Löwdin's projections, Cu's d orbitals hold 9.77 electrons, and dxy + dx²−y² − (dxz + dyz)/2 − dz² is −0.01, with z along the axis of Vzz. These counts move charge from anions to cations, so they compare only between sites with like neighbours, and to about 0.03 electron. A positive imbalance makes Vzz more positive, but uneven p orbitals, which aren't counted, often outweigh it.", "At Ba, Sr and As, a coarser mesh of k-points may change the gradient by up to a quarter, or by 0.04 × 10²¹ V/m² where it is small.", "The remaining notes are on the crystal's structure and ground state.", "The ground state's bands, in r²SCAN, touch or overlap only slightly, and that functional can close a real gap."]}, "run_times": {"this_property": ["r²SCAN single point with electric field gradients (6 atoms, 3,087 k-points): 15 s on 16 vCPUs (AMD EPYC).", "r²SCAN single point with electric field gradients (6 atoms, 1,575 k-points): 25 s on 4 vCPUs (AMD EPYC).", "r²SCAN single point (6 atoms, 882 k-points): 22 s on 4 vCPUs (AMD EPYC).", "Together these used 7.1 vCPU-minutes."]}}